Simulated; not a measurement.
{"formula": "ErAl2", "space_group": "Fd-3m", "property": "relaxed structure and formation energy", "method": {"name": "r²SCAN", "program": "our DFT code", "known_error": "On compounds of trivalent lanthanides with 4f in the core in our tests, it missed measured volumes by 1.5% and five formation enthalpies by 0.1 eV per atom on average. Its competing phases and elements may have used one too. Put on one zero, their energies agreed within 0.13 meV per atom in nine of ten, but about one magnetic run in fifty ended in another state."}, "notes": ["A learned potential took the relaxation's first steps, and DFT finished it. No distortion of lower symmetry was looked for, except any that an order of spins or orbitals brings, so the crystal may be unstable against one.", "The hull is built from a list of measured and predicted phases of these elements, in the same method. Most of those were relaxed by a learned potential and then loosely by DFT, which in a few left the potential's cell as it was.", "The states at the Fermi level are averaged over about 0.1 eV.", "The formation energy is relative to hcp Er (taken without spin, though weak 5d moments would lower it by about 20 meV per atom) and fcc Al.", "Er is calculated as trivalent, with its 4f electrons held in the core, so their moment and levels are left out. Its PAW file is pslibrary's, regenerated with an added f projector that was set by agreement with VASP.", "Holding 4f in the core leaves false steps in formation energy from one lanthanide to the next. The energy above the hull mostly cancels these steps. A frozen 4f shell overstates the lanthanides' contraction. In our r²SCAN tests against measured cells, insulators' volumes were typically 2% too large with Pr or Nd and 1 to 2% too small with Dy to Tm, against 0.5% too large with Y, La or Lu."], "caution": "Some of these results are doubtful; see the notes after them.", "structure": {"origin_choice": 2, "cell": {"a": 7.78}, "sites": [["Er", "8a", 0.125, 0.125, 0.125], ["Al", "16d", 0.5, 0.5, 0.5]], "relaxed_in": "r²SCAN", "before_relaxation": {"source": "a calculated one from the Materials Project", "space_group": "Fd-3m", "origin_choice": 2, "cell": {"a": 7.775}, "sites": [["Er", "8a", 0.125, 0.125, 0.125], ["Al", "16d", 0.5, 0.5, 0.5]]}}, "values": {"formation_energy_eV_per_atom": -0.58, "energy_above_hull_meV_per_atom": 0, "band_gap_eV": 0.0, "states_at_fermi_level_per_eV_per_atom": 0.63, "unenhanced_sommerfeld_coefficient_mJ_per_K2_per_mol_of_atoms": 1.49, "density_g_per_cm3": 6.24, "volume_Å3_per_atom": 19.62, "magnetic_order_without_4f_moments": "none", "dimensions_of_bonding": 3, "is_polar": false, "nearest_neighbours_Å": {"Al–Al": 2.75, "Er–Al": 3.23}, "neighbours": {"Er": "12 Al at 3.23 Å and 4 Er at 3.37 Å", "Al": "6 Al at 2.75 Å and 6 Er at 3.23 Å [icosahedron]"}, "lowest_mixture_of_other_formulas": [{"formula": "Er3Al5", "space_group": "Pnma", "share_of_atoms": 0.667, "formation_energy_eV_per_atom": -0.497, "structure_is_by_analogy": true}, {"formula": "ErAl3", "space_group": "R-3m", "share_of_atoms": 0.333, "formation_energy_eV_per_atom": -0.462, "structure_is_from": "the Materials Project"}], "energy_above_that_mixture_meV_per_atom": -95}, "measured": ["The measured magnetic order is ferromagnetic, by neutron diffraction, on a powder, at low temperature (Nereson et al., Journal of Applied Physics, 1968). The calculation holds the 4f electrons of Er in the core, and so leaves out their moments.", "The measured net moment is 7.7 μB per formula unit, in a field of 7 T along [111], at 2 K, by dc magnetometry, on a single crystal (Ohashi et al., Journal of the Physical Society of Japan, 2017). The calculation holds the 4f electrons of Er in the core, and so leaves out their moments.", "The measured ordered moment of its Er atoms is 8.3 ± 0.3 μB, at a low temperature, by neutron diffraction, on a powder (Nereson et al., Journal of Applied Physics, 1968). The calculation holds the 4f electrons of Er in the core, and so leaves out their moments.", "The measured Curie temperature is 14 K (quoted by Baptista de Castro et al., arXiv:2005.12000, 2020). The calculation holds the 4f electrons of Er in the core, and so leaves out their moments.", "The measured effective moment of the f ion is 9.7 μB, fitted above 50 K, from a Curie–Weiss fit, on a single crystal (Ohashi et al., Journal of the Physical Society of Japan, 2017).", "The measured melting point is 1728 K, from an assessed phase diagram (assessed by the Alloy Phase Diagram Program).", "A real order can be non-collinear, or repeat over a longer distance than any of the few arrangements that are calculated.", "A measured moment includes the orbital part, which a calculation without spin–orbit coupling leaves out.", "An ordered moment that is measured by neutrons includes the orbital part, and in an antiferromagnet is lowered by zero-point fluctuations of the spins, while a calculated one is the spin within a sphere.", "Measured: density 6.203 g/cm³ (X-ray density)."], "notes_on_the_results": {"notes": ["Learned potentials relaxed some other structures of this formula and put them higher, and DFT didn't calculate them, so one may still be lower. The nearest is in space group P6/mmm, and is estimated to lie about 45 meV per atom higher.", "The relaxed crystal is itself among the listed phases, one from the Materials Project, and the Materials Project or the COD lists a sample in its space group.", "No lower state came from starting with parallel or opposed spins."]}, "run_times": {"relaxation_and_ground_state": ["The learned potential PET-OMat, first guess at the structure, which DFT may not use (6 atoms): 10 s on 4 vCPUs (AMD EPYC).", "Our DFT code, r²SCAN single point, 9 runs (6 atoms): from 5 s (7×7×7 k-mesh, light settings) to 9 s (432 k-points, light settings) on 4 vCPUs, summing to 66 s.", "Our DFT code, r²SCAN single point, 3 runs (12 atoms, spin-polarised, light settings): from 7 s (256 k-points) to 9 s (216 k-points) on 16 vCPUs (AMD EPYC), summing to 24 s.", "Our DFT code, r²SCAN relaxation (6 atoms, 7×7×7 k-mesh, 5 steps): 8 s on 4 vCPUs (AMD EPYC).", "Our DFT code, r²SCAN single point with band energies (6 atoms, 7×7×7 k-mesh, bands at 72 k-points): 7 s on 4 vCPUs (AMD EPYC).", "Together these used 12 vCPU-minutes."]}}